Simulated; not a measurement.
{"formula": "NaAcPdO3", "space_group": "Immm", "property": "Bader charges", "method": {"name": "r²SCAN, with Bader's analysis of the density", "program": "our DFT code", "known_error": "In our tests on over 100 crystals, our DFT code's and VASP's mean charges of an element differed by 0.01 e in the median, and by about 0.3 e at most, in perchlorates, where our DFT code's match a calculation with all the electrons."}, "notes": ["Sites are numbered by element in the order of the structure's list, and are given only where an element's atoms differ by 0.05 e or more.", "A Bader charge is not an oxidation state: in a salt it's usually smaller, and in an alloy it also counts how the atoms share the space.", "Our own script averages the atoms' charges, and gives any maximum of the density on a bond between two like atoms of a non-metal or metalloid to those atoms.", "The values leave out spin–orbit coupling."], "caution": "The crystal's structure or ground state is in some doubt; see the notes after the results.", "structure": {"cell": {"a": 4.068, "b": 6.54, "c": 12.645}, "sites": [["Na", "4i", 0, 0, 0.3819], ["Pd", "4g", 0, 0.2561, 0], ["Ac", "4j", 0.5, 0, 0.1702], ["O", "4h", 0, 0.273, 0.5], ["O", "8l", 0, 0.2547, 0.1621]], "relaxed_in": "r²SCAN", "starting_structure": "a calculated one from the Alexandria database"}, "values": {"mean_charges_e": {"Na": 0.86, "Pd": 0.73, "Ac": 2.24, "O": -1.28}, "charges_of_unlike_sites_e": {"O1": -1.22, "O2": -1.31}, "mean_basin_volumes_Å3": {"Na": 8.0, "Pd": 15.9, "Ac": 20.7, "O": 13.2}}, "ground_state": {"method": "r²SCAN", "program": "our DFT code", "energy_above_hull_meV_per_atom": 34, "magnetic_order": "none"}, "notes_on_the_results": {"notes": ["The remaining notes are on the crystal's structure and ground state.", "The crystal's relaxation moved far from the starting structure.", "The crystal's relaxation began in space group C2/m with 12 atoms in the primitive cell, and ended within 0.03 Å of the higher symmetry of space group Immm.", "In r²SCAN, a gap as narrow as this crystal's is often half the real one, or less."]}, "run_times": {"this_property": ["Our DFT code, r²SCAN single point with Bader charges (12 atoms, 243 k-points): 17 s on 4 vCPUs (AMD EPYC)."]}}